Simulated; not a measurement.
{"formula": "V3OF11", "space_group": "Pc", "property": "magnetic ground state among collinear orders", "method": {"name": "r²SCAN+U+rVV10 (U = 1 eV on V)", "program": "dft", "known_error": "On oxides and halides with a U in our tests, it told rightly whether a magnet has a net moment or is an antiferromagnet in 158 of 184, missed measured ordered moments by 0.3 μB on average, and gave an order to 10 of 11 that really have none. Its competing phases and elements may have used one too. Put on one zero, their energies agreed within 0.13 meV per atom in nine of ten, but about one magnetic run in fifty ended in another state."}, "notes": ["The moments are spins alone, and a site's is that within a sphere whose radius is about 0.4 of its atom's shortest bond.", "A label such as V2 counts that element's sites, in the structure's order.", "In our tests on five chlorides and bromides, the gap in r²SCAN with a U was up to 1.5 eV too narrow. We have tested no fluoride, whose gap may be several eV too narrow.", "A U can give moments to a compound with one d electron that really has none, as it does the metal SrVO₃, and VO₂, whose ions really pair."], "caution": "Some of these results are doubtful; see the notes after them.", "structure": {"cell": {"a": 13.87, "b": 4.945, "c": 5.35, "beta": 98.39}, "sites": [["V", "2a", 0, 0.2336, 0], ["V", "2a", 0.3307, 0.2502, 0.5925], ["V", "2a", 0.6643, 0.25, 0.2593], ["O", "2a", 0.0308, 0.0612, 0.2543], ["F", "2a", 0.1101, 0.3669, 0.9379], ["F", "2a", 0.2131, 0.1273, 0.5716], ["F", "2a", 0.2955, 0.4397, 0.2774], ["F", "2a", 0.3654, 0.0604, 0.9069], ["F", "2a", 0.448, 0.3742, 0.6117], ["F", "2a", 0.5467, 0.1265, 0.2379], ["F", "2a", 0.6296, 0.4397, 0.944], ["F", "2a", 0.699, 0.0607, 0.5737], ["F", "2a", 0.7818, 0.372, 0.2781], ["F", "2a", 0.8819, 0.1265, 0.8973], ["F", "2a", 0.9608, 0.4548, 0.6182]], "relaxed_in": "r²SCAN+U+rVV10 (U = 1 eV on V)", "starting_structure": "a calculated one from the Materials Project"}, "values": {"magnetic_order": "antiferromagnetic", "kind_of_order_is_decided_in_this_method": true, "net_moment_μB_per_formula_unit": 0.0, "site_moments_μB": {"V2": [0.75, -0.75], "V3": [0.75, -0.75], "F2": [0.04, -0.04], "F5": [0.05, -0.05], "F6": [0.04, -0.04], "F9": [0.05, -0.05]}, "list_of_orders": [{"order": "spins opposed in all of the V2–V2 pairs at 3.64 Å, all of the V3–V3 pairs at 3.64 Å, 1/3 of the V2–V3 pairs at 5.21 Å and none at 9.17 Å", "energy_meV_per_magnetic_atom": -5.7}, {"order": "spins opposed in all of the V2–V2 pairs at 3.64 Å, all of the V3–V3 pairs at 3.64 Å, 2/3 of the V2–V3 pairs at 5.21 Å and all at 9.17 Å", "energy_meV_per_magnetic_atom": -5.7}, {"order": "the ground state's order (spins opposed in all of the V2–V2 pairs at 3.64 Å, all of the V3–V3 pairs at 3.64 Å, 1/3 of the V2–V3 pairs at 5.21 Å and all at 9.17 Å)", "energy_meV_per_magnetic_atom": -5.7}, {"order": "parallel spins", "energy_meV_per_magnetic_atom": 0}]}, "ground_state": {"method": "r²SCAN+U+rVV10", "program": "dft", "energy_above_hull_meV_per_atom": 2}, "notes_on_the_results": {"notes": ["By their coarse meshes of k-points, the list's energies can be several meV off.", "Spins are opposed in all of the V2–V2 pairs at 3.64 Å and in all of the V3–V3 pairs at 3.64 Å. The pairs that F bridges at over 140° are V–F–V at 3.64 Å (142°), all opposed.", "This is the lowest state found from 20 collinear starts. The list's distances and energies, per magnetic atom, are from rougher runs with fewer k-points, on the structure relaxed from parallel spins. With the two compared states relaxed and with the full k-points, this state lies 6.3 meV per magnetic atom below parallel spins. The list leaves out further states, from −5.7 up. The atoms that count as magnetic here are 2/3 of the V.", "The electrons with a U may settle in several states, and this is the lowest that a search found in this cell."]}}